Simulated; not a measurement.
{"series": "Guests put into the same voids of amorphous Ta₅₀C₂₅N₂₅, in which only the guest changes", "guest": "Si", "host": "amorphous Ta₅₀C₂₅N₂₅", "what": "One extra Si atom, put in turn into each cell's roomiest void and the roomiest that lies 4.5 Å or more from that, and the lowest way that was found out of the place in which it comes to rest. That can be the site of a host atom, which it has pushed away. These are single hops, often uphill or with neighbours moving too, and not a path across the film.", "method": "Plane-wave PAW DFT in our DFT code, in neutral cells at the host's own lattice, with a Gaussian smearing of 0.1 eV and no vibrational terms. r²SCAN relaxed the atoms to about 0.025 eV/Å, and ran climbing-image elastic bands to 0.06, at the one k-point (¼, ¼, ¼) and without the program's default test that a top has only one unstable direction. Its energies are single points with a search for lower electronic states, on a shifted 2×2×2 mesh, with a smooth cutoff centred on 510 eV, and are extrapolated to no smearing. PBEsol and RPBE have the same structures, scaled to the host's volume in that functional, with no relaxation or search of their own, so a very low barrier can come out negative. They start from r²SCAN's state, or for a foreign guest from V to Ni afresh, with a moment on it.", "search": "The learned potential PET-MAD-S 1.6 let the guest fall, up to six times, to any lower state that it found within 2 Å or behind a barrier under 0.3 eV. It then pulled it in up to 16 directions until it rested in a well 2 Å or more away, and relaxed up to six of those paths. r²SCAN ran up to four of the lowest. From r²SCAN's start, another learned potential then made bands to up to 32 points around the guest, and r²SCAN ran up to three of the lowest. Where r²SCAN met a lower start, both searches proposed again from there, for up to six rounds in all. r²SCAN's lowest band from the last start that moves the guest 1.8 Å or more is given, with any that ends in a well preferred.", "definitions": "The solution energy is the cell's with the guest, less the host's and that of an atom of the guest's element. Where the host relaxed to a lower state once the guest was taken out, that state is the reference (host_settled_by_eV). The barrier is the path's top over its start, and the top over the element is the sum of those two. Any settling of the glass along the path counts in its top and end. An element's reference is its crystal, relaxed in each functional: diamond-type Si. A rate is (kT/h) exp(−barrier/kT), with that prefactor assumed, for a guest that is already at the start. It ignores the hop back, and so is no rate of diffusion. Neighbours lie within 0.45 Å of the sum of the two covalent radii. Charges and volumes are Bader's, and are null where the program warned of unstable basins at or beside the guest, and for Be, whose charges proved erratic. Moments are Hirshfeld's, and in a host that is otherwise no magnet a small one on the cell alone may be an artefact. atoms_near lists those within 3.6 Å of the guest, by their x, y and z from it in Å. band is at the one k-point, and gives each image's distance of the guest from its start in Å, and its energy in eV. Of the other bands, an unfinished one was usually stopped as too high, so its top is no saddle, and one to no well ends under 0.05 eV below its top. band's_warnings are the program's own codes. estimated_change_at_a_relaxed_volume_eV comes from the pressures and the bulk modulus, and isn't included in any value.", "lab_check": "This missed its check. It rests on three loose measurements of Cu's activation energy, with a mark of 25% on average. The last probably includes the energy of solution, and our mean top over the element is 58% under it. We found no value that we could use for amorphous Ta–N, Ta–Si–N, Ti–Si–N, W–N or a carbide. In 32 scored cases in metallic glasses the same barrier was on average 53% off, and too low in all. So these single hops' barriers and rates shouldn't be taken for those of long-range diffusion. No solution energy was checked.", "known_errors": "Sites differ, so in nitrides and carbides a case's mean solution energy has a standard error of about 0.24 eV (34% of its typical size), and its mean barrier one of 0.23 eV (18%). In other hosts those are 0.16 eV (26%) and 0.18 eV (16%). A missed path leaves a barrier too high, and a missed site leaves a solution energy too high and usually its barrier too low. A settling of the glass that no run exposed counts as binding, and leaves a solution energy too low. The later rounds of the search lowered the first round's top by over 0.1 eV in 161 of 791 voids. In 5% of hops the motion across the top is chiefly the host's, so the barrier of the guest's own step may differ. In 15 cases, a search twice as hard from another seed moved 90 solution energies by a mean of 0.24 eV (31% of their mean size): 22 down and 14 up by over 0.1 eV, and at worst by 2.0. It moved 88 barriers by a mean of 0.29 eV (22% of their mean size): 22 down and 24 up by over 0.1 eV, and at worst by 2.5. It moved those 15 cases' mean barriers by a mean of 0.16 eV (12% of their mean size). Going from the one k-point to the mesh moved 1309 barriers of voids and vacancies by a mean of 0.05 eV (5% of their mean size), and a 3×3×3 mesh then moved 16 voids' barriers by a mean of 0.02 eV (1% of their mean size). VASP's r²SCAN, on the same structures, differed from 23 barriers by a mean of 0.005 eV (0.5% of their mean size). The test of a top's order left 13 voids' barriers unchanged, 12 of them in metallic glasses. Three more, in trial cells of nitrides, gave no comparison, as the repeat found a lower start. No larger cell was tried.", "the_host": {"cells": "3 periodic cells with no surface, chosen from four or five for a low energy and no strong Bragg peak, though so small a cell can be partly ordered or demixed. Learned potentials quenched them from the melt (NEP89, under 1 GPa, at about 800 K/ps; PET-MAD-S 1.6 at about 400 K/ps), with springs to keep hot anions from pairing. The learned PET-MAD-S 1.6 annealed each briefly and kept whichever of 370 or more local disturbances, swaps of unlike atoms among them, lowered it, and r²SCAN relaxed it to about zero stress. Such a glass can still settle further, and a deposited film can be more porous, less pure or crystalline.", "atoms_in_a_cell": {"C": 28, "N": 28, "Ta": 56}, "in_r²SCAN_without_spin": {"density_g_cm3": 13.26, "one_cell's_rough_bulk_modulus_GPa": 240, "states_at_the_Fermi_level_per_eV_and_atom": 0.29, "mean_Bader_charges_e": {"C": -1.75, "N": -1.7, "Ta": 1.73}}}, "over_the_voids": {"top_over_the_element_eV": {"count": 6, "mean": {"r²SCAN": 2.41, "PBEsol": 2.01, "RPBE": 2.25}, "r²SCAN's_range": [1.05, 3.24], "r²SCAN's_standard_error": 0.33, "methods'_agreement_beyond_0.05_eV": {"on_each_member's_sign": {"agree": 6, "disagree": 0}, "on_each_pair's_order": {"agree": 14, "disagree": 1}}}}, "voids": [{"cell": 1, "doubts": ["Some of these results are doubtful; see the notes after them."], "top_over_the_element_eV": {"r²SCAN": 2.25, "PBEsol": 1.66, "RPBE": 2.05}, "in_r²SCAN": {"start's_distance_from_the_void_Å": 1.7, "at_the_start": {"neighbours": {"C": {"count": 2, "shortest_Å": 1.88, "mean_Å": 1.9}, "Ta": {"count": 6, "shortest_Å": 2.55, "mean_Å": 2.76}}, "charge_e": 0.92, "volume_Å³": 11.2, "moment_μB": 0.0}, "host_atoms_displaced_over_1_Å_at_the_start": {"Ta": 1}, "rise_in_the_cell's_pressure_on_insertion_GPa": 0.25, "estimated_change_at_a_relaxed_volume_eV": {"solution_energy": 0.0, "barrier": -0.05}, "at_the_top": {"neighbours": {"C": {"count": 1, "shortest_Å": 1.87, "mean_Å": 1.87}, "Ta": {"count": 6, "shortest_Å": 2.63, "mean_Å": 2.7}}, "charge_e": 0.08, "volume_Å³": 15.1, "moment_μB": 0.0}, "moving_most_across_the_top": "C, 3.0 Å from the guest", "at_the_end": {"neighbours": {"C": {"count": 1, "shortest_Å": 1.99, "mean_Å": 1.99}, "Ta": {"count": 5, "shortest_Å": 2.53, "mean_Å": 2.62}}, "charge_e": -0.17, "volume_Å³": 16.2, "moment_μB": 0.0}, "jump_Å": 2.11, "neighbours_left_behind": 5, "other_atoms_that_moved_over_1_Å": ["C 2.6", "N 1.2"], "band": [[0.0, 0.0], [0.1, -0.04], [0.1, 0.41], [0.1, 1.2], [0.1, 0.53], [0.1, -0.44], [0.2, -0.48], [0.7, 0.26], [1.4, 0.51], [1.9, 0.41], [2.1, 0.08]], "band's_warnings": ["neb_end_point"], "other_bands'_tops_eV": ["1.24", "1.24", "1.56 (unfinished)", "2.52 (unfinished)"], "moved_with_spin": false, "rise_in_the_cell's_pressure_from_start_to_top_GPa": 1.27}, "notes_on_the_results": {"doubts": ["The motion across the top is chiefly that of other atoms, so the barrier of the hopping atom's own step may differ.", "Between its ends the band dips 0.5 eV below both, so the barrier isn't that of leaving the lowest state on the way."]}}, {"cell": 1, "host_settled_by_eV": {"r²SCAN": 0.26}, "in_r²SCAN": {"start's_distance_from_the_void_Å": 0.8, "at_the_start": {"neighbours": {"C": {"count": 1, "shortest_Å": 1.85, "mean_Å": 1.85}, "N": {"count": 2, "shortest_Å": 1.74, "mean_Å": 1.75}, "Ta": {"count": 7, "shortest_Å": 2.58, "mean_Å": 2.82}}, "charge_e": 2.04, "volume_Å³": 6.9, "moment_μB": 0.0, "atoms_near": "N -1.47 0.55 0.76; N -0.40 0.21 -1.69; C 0.94 -1.08 1.18; Ta 0.84 2.00 -1.40; Ta 2.02 0.81 1.39; N -1.44 -2.29 -0.69; Ta -0.70 -0.24 2.70; Ta -0.14 -2.79 0.73; Ta -2.27 1.41 -1.16; Ta 2.24 -1.84 -0.60; Ta -0.72 2.62 1.40; N 2.35 2.21 -0.11; Ta -3.12 -0.90 0.51; C -0.79 3.17 -0.61; C 0.59 1.55 2.92; Ta -1.98 -1.30 -2.38; Ta 1.08 -0.18 -3.26; N -2.06 -1.79 2.16; N 3.55 -0.28 0.35"}, "host_atoms_displaced_over_1_Å_at_the_start": {"C": 1, "N": 2, "Ta": 1}, "rise_in_the_cell's_pressure_on_insertion_GPa": 0.94, "estimated_change_at_a_relaxed_volume_eV": {"solution_energy": 0.03, "barrier": 0.0}, "at_the_top": {"neighbours": {"C": {"count": 1, "shortest_Å": 2.01, "mean_Å": 2.01}, "Ta": {"count": 7, "shortest_Å": 2.54, "mean_Å": 2.75}}, "charge_e": -0.2, "volume_Å³": 15.7, "moment_μB": 0.0}, "moving_most_across_the_top": "Ta, 2.5 Å from the guest", "at_the_end": {"neighbours": {"C": {"count": 1, "shortest_Å": 1.85, "mean_Å": 1.85}, "Ta": {"count": 7, "shortest_Å": 2.5, "mean_Å": 2.76}}, "charge_e": 0.07, "volume_Å³": 14.9, "moment_μB": 0.0}, "jump_Å": 2.35, "neighbours_left_behind": 8, "other_atoms_that_moved_over_1_Å": ["Ta 1.3", "N 1.1"], "band": [[0.0, 0.0], [0.2, 0.72], [0.3, 0.53], [1.2], [1.6, 0.82], [1.6, 0.71], [2.2, 0.79], [2.3, 0.54], [2.4, 0.19], [2.4, -0.18], [2.4, 0.45]], "band's_warnings": ["neb_end_point"], "other_bands'_tops_eV": ["1.65", "1.91 (unfinished)", "2.42 (unfinished)", "2.43 (unfinished)", "3.52 (unfinished)"], "moved_with_spin": false, "rise_in_the_cell's_pressure_from_start_to_top_GPa": 0.68}}, {"cell": 2, "top_over_the_element_eV": {"r²SCAN": 3.24, "PBEsol": 3.28, "RPBE": 3.1}, "in_r²SCAN": {"start's_distance_from_the_void_Å": 1.4, "at_the_start": {"neighbours": {"C": {"count": 1, "shortest_Å": 1.89, "mean_Å": 1.89}, "Ta": {"count": 6, "shortest_Å": 2.5, "mean_Å": 2.57}}, "charge_e": -0.22, "volume_Å³": 14.4, "moment_μB": 0.0}, "host_atoms_displaced_over_1_Å_at_the_start": {"C": 2}, "rise_in_the_cell's_pressure_on_insertion_GPa": 3.47, "estimated_change_at_a_relaxed_volume_eV": {"solution_energy": -0.08, "barrier": -0.13}, "at_the_top": {"neighbours": {"C": {"count": 3, "shortest_Å": 1.85, "mean_Å": 1.97}, "Ta": {"count": 6, "shortest_Å": 2.28, "mean_Å": 2.76}}, "charge_e": 1.0, "volume_Å³": 11.4, "moment_μB": 0.0, "atoms_near": "C -0.80 -0.83 1.46; C 1.61 0.10 -1.16; C 2.04 0.21 0.22; Ta -0.20 0.47 -2.23; Ta 0.88 0.30 2.18; Ta -2.20 -1.39 -0.03; Ta -2.09 0.99 1.83; Ta -0.69 3.03 -0.47; Ta 0.30 -2.79 1.49; C -0.64 2.60 1.71; Ta 0.45 -2.68 -1.90; C -1.71 2.05 -2.21; Ta 2.22 2.31 -1.32; N -0.10 -1.28 -3.31"}, "moving_most_across_the_top": "the guest", "at_the_end": {"neighbours": {"C": {"count": 4, "shortest_Å": 1.93, "mean_Å": 1.96}, "Ta": {"count": 6, "shortest_Å": 2.57, "mean_Å": 2.67}}, "charge_e": 1.7, "volume_Å³": 7.7, "moment_μB": 0.0}, "jump_Å": 4.15, "neighbours_left_behind": 5, "other_atoms_that_moved_over_1_Å": ["C 1.2"], "band": [[0.0, 0.0], [0.1, 0.27], [0.1, 0.19], [0.5, 0.8], [1.3, 1.9], [1.9, 2.28], [2.7, 2.53], [3.3, 2.03], [3.7, 2.04], [4.0, 1.78], [4.2, 1.43]], "other_bands'_tops_eV": ["3.06 (unfinished)", "3.15 (unfinished)", "3.38 (unfinished)", "3.53 (unfinished)"], "moved_with_spin": false, "rise_in_the_cell's_pressure_from_start_to_top_GPa": 1.2}}, {"cell": 2, "top_over_the_element_eV": {"PBEsol": 2.74, "RPBE": 2.61}, "in_r²SCAN": {"start's_distance_from_the_void_Å": 0.0, "at_the_start": {"neighbours": {"N": {"count": 1, "shortest_Å": 1.91, "mean_Å": 1.91}, "Ta": {"count": 7, "shortest_Å": 2.56, "mean_Å": 2.74}}, "charge_e": -0.07, "volume_Å³": 14.1, "moment_μB": 0.0}, "host_atoms_displaced_over_1_Å_at_the_start": {}, "rise_in_the_cell's_pressure_on_insertion_GPa": 2.21, "estimated_change_at_a_relaxed_volume_eV": {"solution_energy": 0.0, "barrier": -0.07}, "at_the_top": {"neighbours": {"C": {"count": 2, "shortest_Å": 2.08, "mean_Å": 2.19}, "N": {"count": 1, "shortest_Å": 1.74, "mean_Å": 1.74}, "Ta": {"count": 4, "shortest_Å": 2.45, "mean_Å": 2.67}}, "charge_e": 0.97, "volume_Å³": 11.6, "moment_μB": 0.0}, "moving_most_across_the_top": "the guest", "at_the_end": {"neighbours": {"C": {"count": 1, "shortest_Å": 1.91, "mean_Å": 1.91}, "N": {"count": 1, "shortest_Å": 1.79, "mean_Å": 1.79}, "Ta": {"count": 7, "shortest_Å": 2.47, "mean_Å": 2.87}}, "charge_e": 1.08, "volume_Å³": 10.5, "moment_μB": 0.0}, "jump_Å": 2.09, "neighbours_left_behind": 4, "other_atoms_that_moved_over_1_Å": ["Ta 1.4"], "band": [[0.0, 0.0], [0.1, 0.1], [0.1, 0.63], [0.5, 1.51], [1.0, 2.14], [1.5, 1.88], [1.9, 1.25], [2.1, 1.12]], "other_bands'_tops_eV": ["2.16", "2.93 (unfinished)", "4.09 (unfinished)"], "moved_with_spin": false, "rise_in_the_cell's_pressure_from_start_to_top_GPa": 1.16}}, {"cell": 3, "top_over_the_element_eV": {"r²SCAN": 1.05, "PBEsol": 0.38, "RPBE": 0.92}, "in_r²SCAN": {"start's_distance_from_the_void_Å": 0.3, "at_the_start": {"neighbours": {"C": {"count": 1, "shortest_Å": 2.04, "mean_Å": 2.04}, "Ta": {"count": 7, "shortest_Å": 2.5, "mean_Å": 2.75}}, "charge_e": 0.05, "volume_Å³": 13.7, "moment_μB": 0.0}, "host_atoms_displaced_over_1_Å_at_the_start": {"Ta": 1}, "rise_in_the_cell's_pressure_on_insertion_GPa": 0.98, "estimated_change_at_a_relaxed_volume_eV": {"solution_energy": -0.02, "barrier": -0.03}, "at_the_top": {"neighbours": {"C": {"count": 1, "shortest_Å": 1.81, "mean_Å": 1.81}, "N": {"count": 1, "shortest_Å": 2.27, "mean_Å": 2.27}, "Ta": {"count": 5, "shortest_Å": 2.36, "mean_Å": 2.63}}, "charge_e": 0.38, "volume_Å³": 13.9, "moment_μB": 0.0}, "moving_most_across_the_top": "the guest", "at_the_end": {"neighbours": {"C": {"count": 1, "shortest_Å": 1.84, "mean_Å": 1.84}, "N": {"count": 1, "shortest_Å": 1.84, "mean_Å": 1.84}, "Ta": {"count": 7, "shortest_Å": 2.43, "mean_Å": 2.75}}, "charge_e": 0.68, "volume_Å³": 12.1, "moment_μB": 0.0}, "jump_Å": 2.09, "neighbours_left_behind": 3, "other_atoms_that_moved_over_1_Å": [], "band": [[0.0, 0.0], [0.2, 0.11], [0.6, 0.58], [1.0, 0.88], [1.5, 0.43], [1.8, -0.01], [2.0, -0.15], [2.1, -0.18]], "other_bands'_tops_eV": ["0.88", "2.95 (unfinished)", "3.03 (unfinished)"], "moved_with_spin": false, "rise_in_the_cell's_pressure_from_start_to_top_GPa": 0.54}}, {"cell": 3, "doubts": ["Some of these results are doubtful; see the notes after them."], "top_over_the_element_eV": {"r²SCAN": 2.95, "PBEsol": 2.49, "RPBE": 2.86}, "host_settled_by_eV": {"r²SCAN": 0.38}, "in_r²SCAN": {"start's_distance_from_the_void_Å": 0.4, "at_the_start": {"neighbours": {"N": {"count": 2, "shortest_Å": 1.77, "mean_Å": 1.83}, "Ta": {"count": 8, "shortest_Å": 2.49, "mean_Å": 2.82}}, "charge_e": 0.96, "volume_Å³": 10.5, "moment_μB": 0.0, "atoms_near": "N -0.71 -0.76 1.44; N -1.53 1.09 -0.21; Ta 0.00 1.93 -1.58; Ta 1.20 -0.23 2.34; N 1.61 -1.96 0.89; Ta 0.22 -1.25 -2.41; C 2.24 1.11 -1.31; C -1.63 -1.70 -1.56; Ta 1.81 2.07 0.68; Ta -0.80 -2.67 0.49; N 0.21 1.77 2.24; Ta -2.46 0.28 1.53; Ta 2.88 -0.62 -0.16; N -0.50 0.59 -2.95; Ta -2.44 0.36 -2.04; N 2.18 -1.66 -1.92; Ta -1.13 3.01 0.94"}, "host_atoms_displaced_over_1_Å_at_the_start": {"N": 1}, "rise_in_the_cell's_pressure_on_insertion_GPa": 0.84, "estimated_change_at_a_relaxed_volume_eV": {"solution_energy": -0.01, "barrier": -0.01}, "at_the_top": {"neighbours": {"N": {"count": 1, "shortest_Å": 1.75, "mean_Å": 1.75}, "Ta": {"count": 6, "shortest_Å": 2.49, "mean_Å": 2.72}}, "charge_e": 0.14, "volume_Å³": 14.5, "moment_μB": 0.0, "atoms_near": "N 0.19 1.36 1.09; Ta -1.44 -1.95 0.56; Ta 1.59 1.86 -0.48; Ta 2.26 -1.00 -0.81; Ta -0.70 0.81 -2.52; Ta -0.54 0.35 2.70; N -2.45 1.15 -0.99; N 1.68 0.75 -2.25; N -2.15 -0.45 1.91; N 1.13 -0.70 2.69; Ta 1.20 -2.46 1.64; C 1.19 -2.16 -2.14; Ta -0.88 -2.11 -2.55; C 3.34 0.89 0.08"}, "moving_most_across_the_top": "C, 4.4 Å from the guest", "at_the_end": {"neighbours": {"N": {"count": 2, "shortest_Å": 1.77, "mean_Å": 1.81}, "Ta": {"count": 6, "shortest_Å": 2.54, "mean_Å": 2.82}}, "charge_e": 0.91, "volume_Å³": 12.1, "moment_μB": 0.0}, "jump_Å": 2.99, "neighbours_left_behind": 5, "other_atoms_that_moved_over_1_Å": ["C 1.9", "Ta 1.8", "C 1.3", "Ta 1.2", "C 1.0"], "band": [[0.0, 0.0], [0.7, 0.55], [1.0, 1.12], [1.1, 1.28], [1.2, 1.33], [1.5, 1.72], [1.8, 1.82], [2.0, 1.9], [2.2, 2.07], [2.3, 1.71], [3.0, 1.54]], "other_bands'_tops_eV": ["2.07", "2.30", "2.42", "2.42 (unfinished)", "2.83 (unfinished)", "2.87 (unfinished)"], "moved_with_spin": false, "rise_in_the_cell's_pressure_from_start_to_top_GPa": 0.34}, "notes_on_the_results": {"doubts": ["The motion across the top is chiefly that of other atoms, so the barrier of the hopping atom's own step may differ.", "The host settled by 0.4 eV around this guest, so its cell is no longer quite the one that other guests met."]}}], "run_times": ["a search for paths on the learned potential PET-MAD-S 1.6 (113 atoms): 3,110 s on 16 vCPUs (AMD EPYC).", "r²SCAN relaxations and elastic bands in our DFT code, for a guest in a void, 14 runs (113 atoms): 711 to 5,949 s each on 16 vCPUs (AMD EPYC, AMD EPYC 9755, Intel Xeon, Intel Xeon 6975P-C).", "searches for saddles and their ends with a learned potential, and not DFT, 9 runs (113 atoms): 56 to 204 s each on one shared H100.", "searches for lower electronic states, and single points in r²SCAN, PBEsol and RPBE, in our DFT code, 3 runs (113 atoms): 5,268 to 7,705 s each on 16 vCPUs (AMD EPYC 9755, Intel Xeon).", "r²SCAN relaxations and elastic bands in our DFT code, for a guest in a void, 4 runs (113 atoms): 31 to 146 s each on one H100.", "a search for paths on the learned potential PET-MAD-S 1.6, 3 runs (113 atoms): 3,105 to 3,575 s each on 4 vCPUs (AMD EPYC).", "searches for lower electronic states, and single points in r²SCAN, PBEsol and RPBE, in our DFT code, 6 runs (112 to 113 atoms): 44 to 118 s each on one H100.", "r²SCAN relaxation of an element's crystal in our DFT code (2 atoms): 6 s on 8 vCPUs (AMD EPYC).", "PBEsol relaxation of an element's crystal in our DFT code (2 atoms): 5 s on 8 vCPUs (AMD EPYC).", "RPBE relaxation of an element's crystal in our DFT code (2 atoms): 6 s on 8 vCPUs (AMD EPYC).", "searches for lower electronic states, and single points in r²SCAN, PBEsol and RPBE, in our DFT code, 2 runs (112 atoms): 37 to 47 s each on one H200."]}